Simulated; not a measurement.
{"formula": "La2Co3", "space_group": "Fdd2", "property": "electric field gradients and quadrupole couplings", "method": {"name": "r²SCAN", "program": "dft", "known_error": "In our tests on 74 crystals, none a known magnet or with a U, 83 quadrupole couplings lay typically 10% from the measured ones, but small ones can be far off, and in four salts with nearly degenerate d orbitals Fe's Mössbauer splittings were mostly 1.6 to 3 times too large."}, "notes": ["The gradients are for atoms at rest. Vzz is the tensor's principal value of largest size. A coupling is the size of eQVzz/h, for the isotope's tabulated quadrupole moment Q (Stone, IAEA, INDC(NDS)-0833, 2021). A site's number counts its element's sites in the structure's order.", "The gradients are those of the magnetic state, whose order, uneven filling of the orbitals or slight distortion can give a site a gradient or an asymmetry that the structure's symmetry forbids. Where it makes a site's atoms differ, the largest is given. An NQR line leaves out the hyperfine field of that order, which would split it.", "The remaining notes are on the crystal's structure and ground state.", "r²SCAN puts the magnetic metals Cr, Fe and Co too low in energy beside many of their compounds, so one that has been made can seem unstable, most of all where that element is among its competing phases.", "r²SCAN can give a metal moments that are too large, or that the real one lacks, and can choose the wrong order."], "caution": "Some of these results are doubtful; see the notes after them.", "structure": {"cell": {"a": 10.235, "b": 14.105, "c": 5.594}, "sites": [["La", "16b", 0.0842, 0.2065, 0], ["Co", "8a", 0, 0, 0.274], ["Co", "16b", 0.0967, 0.1287, 0.4664]], "relaxed_in": "r²SCAN", "starting_structure": "a calculated one from the Alexandria database"}, "values": {"sites": {"La": {"Vzz_1e21_V_per_m2": -11.6, "asymmetry": 0.77, "isotope": "139La", "quadrupole_coupling_size_MHz": 57.8, "highest_NQR_line_MHz": 11.6}, "Co1": {"Vzz_1e21_V_per_m2": -0.82, "asymmetry": 0.76, "Vzz_axis": "at 50° to its shortest bond (to Co)", "isotope": "59Co", "quadrupole_coupling_size_MHz": 8.3, "highest_NQR_line_MHz": 1.67}, "Co2": {"Vzz_1e21_V_per_m2": -3.08, "asymmetry": 0.34, "Vzz_axis": "at 71° to its shortest bond (to Co)", "isotope": "59Co", "quadrupole_coupling_size_MHz": 31.3, "highest_NQR_line_MHz": 6.62}}}, "ground_state": {"method": "r²SCAN", "program": "dft", "energy_above_hull_meV_per_atom": 112, "magnetic_order": "ferromagnetic"}, "notes_on_the_results": {"notes": ["By Löwdin's projections, Co1's d orbitals hold 7.78 electrons, and dxy + dx²−y² − (dxz + dyz)/2 − dz² is +0.09, with z along the axis of Vzz; Co2's d orbitals hold 7.84 electrons, and dxy + dx²−y² − (dxz + dyz)/2 − dz² is −0.03, with z along the axis of Vzz. These counts move charge from anions to cations, so they compare only between sites with like neighbours, and to about 0.03 electron. A positive imbalance makes Vzz more positive, but uneven p orbitals, which aren't counted, often outweigh it.", "At La, a coarser mesh of k-points may change the gradient by up to a quarter, or by 0.04 × 10²¹ V/m² where it is small.", "The remaining notes are on the crystal's structure and ground state.", "Another structure of this formula, a measured one (COD 1524411) in space group Cmce, lies 74 meV per atom below the crystal."]}, "run_times": {"this_property": ["r²SCAN single point with electric field gradients, 2 runs (10 atoms, spin-polarised): 4.8 min (1,152 k-points) and 8.3 min (2,048 k-points) on 16 vCPUs (Intel Xeon).", "r²SCAN single point (10 atoms, 480 k-points, spin-polarised): 97 s on 16 vCPUs (Intel Xeon).", "Together these used 3.9 vCPU-hours."]}}